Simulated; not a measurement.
{"formula": "C8H11Cl2O2PPd", "space_group": "P-1", "property": "orbital make-up of the electronic states", "method": {"name": "r²SCAN+rVV10, with Löwdin's projections of the states", "program": "our DFT code", "known_error": "In our tests on 61 crystals, our DFT code and VASP agreed within 0.05 eV on a centre and 1 point on a share nine times in ten, but another choice of orbitals often changes a share by 10 to 60% of itself, and typically moves a centre by 0.1 eV, or by 0.3 for an early metal's d and 0.7 for a metal's p."}, "notes": ["Our DFT code projects the states on free atoms' orbitals, made orthogonal by Löwdin's method, and our own script averages over energy, so counts and shares are approximate.", "A shell's centre is the mean energy of the middle 80% of its filled states, over all its element's atoms, and its marks are the means around their 10% and 90% points. Its count includes its share of the bonds, so a formally empty shell has one too.", "What a shell has below the lowest energy that is counted, as in the 2s bands of N, O and F, is left out, so its count can be short.", "Energies are from the valence-band top, and states are counted down to −12 eV. A shell may have gaps between its marks, so its centre is a mean and needn't be a level. Weight in a distant band can pull a mark far out, and the centre too.", "The shares of the highest filled and the lowest empty state are means over any states that are degenerate with them. Those within 0.3 eV can differ, since a flatter band nearby can outweigh that state.", "The rest of the states lies in shells that aren't named, such as most elements' outer s, or in no orbital, as between the atoms. Most metals' empty p shells aren't projected on, so their neighbours' counts and shares take in part of that weight.", "The remaining notes are on the crystal's structure and ground state.", "In a crystal of molecules, the gap in r²SCAN+rVV10 was typically 35 to 45% narrower than by G₀W₀ in our tests."], "values": {"filled_shells": {"Pd 4d": {"electrons_per_atom": 8.9, "centre_eV": -1.78, "lower_mark_eV": -4.4, "upper_mark_eV": -0.1}, "H 1s": {"electrons_per_atom": 0.7, "centre_eV": -5.11, "lower_mark_eV": -8.9, "upper_mark_eV": -2.4}, "C 2p": {"electrons_per_atom": 2.9, "centre_eV": -4.54, "lower_mark_eV": -8.7, "upper_mark_eV": -0.9}, "P 3p": {"electrons_per_atom": 1.8, "centre_eV": -5.24, "lower_mark_eV": -8.1, "upper_mark_eV": -1.4}, "O 2p": {"electrons_per_atom": 4.3, "centre_eV": -4.29, "lower_mark_eV": -7.6, "upper_mark_eV": -1.8}, "Cl 3p": {"electrons_per_atom": 5.5, "centre_eV": -1.98, "lower_mark_eV": -4.2, "upper_mark_eV": -0.2}}, "shares_within_0.3_eV_of_the_valence_band_top_percent": {"Pd 4d": 47, "Cl 3p": 40, "C 2p": 7, "P 3p": 1, "O 2p": 1, "the rest": 4}, "shares_within_0.3_eV_of_the_conduction_band_bottom_percent": {"Pd 4d": 35, "Cl 3p": 31, "P 3p": 11, "C 2p": 6, "O 2p": 2, "H 1s": 1, "the rest": 14}, "shares_of_the_highest_filled_state_percent": {"Cl 3p": 50, "Pd 4d": 47, "C 2p": 2, "the rest": 1}, "shares_of_the_lowest_empty_state_percent": {"Pd 4d": 37, "Cl 3p": 27, "P 3p": 11, "C 2p": 7, "O 2p": 2, "H 1s": 1, "the rest": 15}}, "structure": {"cell": {"a": 6.848, "b": 8.88, "c": 9.804, "alpha": 87.4, "beta": 91.5, "gamma": 69.54}, "sites": [["Pd", "2i", 0.1008, 0.3758, 0.1471], ["H", "2i", 0.0622, 0.576, 0.5606], ["H", "2i", 0.0881, 0.1055, 0.8009], ["H", "2i", 0.0924, 0.6979, 0.4185], ["H", "2i", 0.1682, 0.0114, 0.6441], ["H", "2i", 0.227, 0.9971, 0.0279], ["H", "2i", 0.2634, 0.6617, 0.5665], ["H", "2i", 0.2712, 0.4164, 0.8044], ["H", "2i", 0.3498, 0.9685, 0.7865], ["H", "2i", 0.3705, 0.9378, 0.4612], ["H", "2i", 0.3432, 0.3161, 0.5716], ["H", "2i", 0.4866, 0.26, 1.0047], ["C", "2i", 0.1048, 0.6794, 0.5292], ["C", "2i", 0.187, 0.9965, 0.7553], ["C", "2i", 0.2802, 0.9828, 0.2464], ["C", "2i", 0.3227, 0.928, 0.1151], ["C", "2i", 0.402, 0.8952, 0.3595], ["C", "2i", 0.3959, 0.3031, 0.7903], ["C", "2i", 0.4359, 0.248, 0.6599], ["C", "2i", 0.4842, 0.7847, 0.0968], ["P", "2i", 0.0663, 0.1672, 0.2573], ["O", "2i", 0.0419, 0.177, 0.4177], ["O", "2i", 0.1337, 0.8603, 0.8054], ["Cl", "2i", 0.1377, 0.6117, 0.0305], ["Cl", "2i", 0.3518, 0.3665, 0.31]], "relaxed_in": "r²SCAN+rVV10", "starting_structure": "a measured one from the Crystallography Open Database"}, "ground_state": {"method": "r²SCAN+rVV10", "program": "our DFT code", "energy_above_hull_meV_per_atom": 154, "magnetic_order": "none"}, "run_times": {"this_property": ["Our DFT code, r²SCAN+rVV10 single point with density of states (50 atoms, 36 k-points, 378-point k-mesh for the density of states): 2.0 min on 16 vCPUs (AMD EPYC)."]}}